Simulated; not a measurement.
{"formula": "Na3Ag4F8", "space_group": "C2/m", "property": "orbital make-up of the electronic states", "method": {"name": "r²SCAN, with Löwdin's projections of the states", "program": "our DFT code", "known_error": "In our tests on 61 crystals, our DFT code and VASP agreed within 0.05 eV on a centre and 1 point on a share nine times in ten, but another choice of orbitals often changes a share by 10 to 60% of itself, and typically moves a centre by 0.1 eV, or by 0.3 for an early metal's d and 0.7 for a metal's p."}, "notes": ["Our DFT code projects the states on free atoms' orbitals, made orthogonal by Löwdin's method, and our own script averages over energy, so counts and shares are approximate.", "A shell's centre is the mean energy of the middle 80% of its filled states, over all its element's atoms, and its marks are the means around their 10% and 90% points. Its count includes its share of the bonds, so a formally empty shell has one too.", "What a shell has below the lowest energy that is counted, as in the 2s bands of N, O and F, is left out, so its count can be short.", "Energies are from the Fermi level, and states are counted down to −12 eV. A shell may have gaps between its marks, so its centre is a mean and needn't be a level. Weight in a distant band can pull a mark far out, and the centre too.", "Densities of states are of both spins, and are converged to about 5%, except beside narrow peaks and in dips. Those at the Fermi level are averaged over about 0.1 eV, so beside a steep edge they take in its tail.", "The rest of the states lies in shells that aren't named, such as most elements' outer s, or in no orbital, as between the atoms. Most metals' empty p shells aren't projected on, so their neighbours' counts and shares take in part of that weight.", "The remaining notes are on the crystal's structure and ground state.", "Without a U, r²SCAN can turn an insulating oxide or halide with moments into a metal.", "r²SCAN can give a metal moments that are too large, or that the real one lacks, and can choose the wrong order."], "caution": "The crystal's structure or ground state is in some doubt; see the notes after the results.", "values": {"filled_shells": {"Ag 4d": {"electrons_per_atom": 9.8, "centre_eV": -1.84, "lower_mark_eV": -4.4, "upper_mark_eV": -0.7}, "F 2p": {"electrons_per_atom": 5.7, "centre_eV": -3.95, "lower_mark_eV": -5.0, "upper_mark_eV": -1.8}}, "states_at_the_fermi_level_per_eV_per_atom": 0.51, "mean_states_per_eV_per_atom_in_ranges_from_the_fermi_level": {"−1.5 to 0 eV": 0.9, "−0.3 to 0 eV": 0.37, "0 to 0.3 eV": 0.21, "0 to 1.5 eV": 0.042}, "shares_at_the_fermi_level_percent": {"Ag 4d": 63, "F 2p": 35, "the rest": 1}, "states_at_the_fermi_level_per_eV_per_atom_of_its_element": {"Ag 4d": 1.21, "F 2p": 0.33}}, "structure": {"cell": {"a": 9.24, "b": 9.705, "c": 6.634, "beta": 133.64}, "sites": [["Na", "2a", 0, 0, 0], ["Na", "4e", 0.25, 0.25, 0], ["Ag", "2b", 0, 0.5, 0], ["Ag", "2c", 0, 0, 0.5], ["Ag", "4f", 0.25, 0.25, 0.5], ["F", "4g", 0, 0.236, 0], ["F", "4h", 0, 0.2551, 0.5], ["F", "4i", 0.228, 0, 0.4738], ["F", "4i", 0.2288, 0, 0.9618]], "relaxed_in": "r²SCAN", "starting_structure": "a calculated one from the Alexandria database"}, "ground_state": {"method": "r²SCAN", "program": "our DFT code", "energy_above_hull_meV_per_atom": 48, "magnetic_order": "ferromagnetic", "kind_of_order_is_decided_in_this_method": false}, "notes_on_the_results": {"notes": ["Within 1.5 eV of the Fermi level the density of states, per eV and atom and averaged over about 0.1 eV, is highest (2.42) at −1.45 eV. It stays above half of that from −1.83 to −1.32 eV, which reaches beyond those 1.5 eV. Within 1.5 eV of the Fermi level it is lowest (0.000) at +1.00 eV.", "The remaining notes are on the crystal's structure and ground state.", "The magnetic order is undecided, since the lowest states are too close to rank with confidence."]}, "run_times": {"this_property": ["Our DFT code, r²SCAN single point with density of states (15 atoms, 8×8×8 k-mesh, 14×14×14 k-mesh for the density of states, spin-polarised): 6.5 min on 16 vCPUs (Intel Xeon)."]}}